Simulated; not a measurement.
{"formula": "RhNpRuO6", "space_group": "P-31c", "property": "orbital make-up of the electronic states", "method": {"name": "r²SCAN+U (U = 1 eV on Np), with Löwdin's projections of the states", "program": "dft", "known_error": "We haven't tested it with a U on an f shell, and without a U another choice of orbitals often changes a share by 10 to 60% of itself, and typically moves a centre by 0.1 eV, or by 0.3 for an early metal's d and 0.7 for a metal's p."}, "notes": ["The DFT code projects the states on free atoms' orbitals, made orthogonal by Löwdin's method, and our own script averages over energy, so counts and shares are approximate.", "The remaining notes are on the crystal's structure and ground state.", "The ground state's moments on neptunium are the spins alone, without the orbital moments that spin–orbit coupling brings. The real moments on neptunium, and their order, may be quite different, or they may vanish.", "r²SCAN+U can choose the wrong magnetic order, or give one to a crystal that really has none."], "caution": "The crystal's structure or ground state is in some doubt; see the notes after the results.", "structure": {"cell": {"a": 5.138, "c": 8.995}, "sites": [["Rh", "2c", "1/3", "2/3", 0.25], ["Np", "2d", "2/3", "1/3", 0.25], ["Ru", "2b", 0, 0, 0], ["O", "12i", 0.009, 0.331, 0.1242]], "relaxed_in": "r²SCAN+U (U = 1 eV on Np)", "starting_structure": "a calculated one from the Alexandria database"}, "values": {"filled_shells": null, "shares_of_the_band_edges_percent": null}, "ground_state": {"method": "r²SCAN+U", "program": "dft", "energy_above_hull_meV_per_atom": 148, "magnetic_order": "ferrimagnetic"}, "notes_on_the_results": {"notes": ["A run for this analysis departs from the ground state's: the energy differs by over 25 meV per atom, a moment differs by 0.41 μB and the gap between the same k-points is 0.38 eV in place of 0.23. So one of the two isn't converged, or they are in different states. For that reason its figures, which follow, don't count as the crystal's values. Filled states per atom, of the shells that this analysis covers, with their centre, and in brackets their mean energies around the 10% and the 90% mark: Rh 4d, 7.2 electrons at −3.08 eV (−6.50 to −0.84); Np 6d, 1.6 electrons at −5.14 eV (−6.88 to −1.82); Np 5f, 3.5 electrons at −1.85 eV (−4.84 to −0.22); Ru 4d, 5.7 electrons at −3.16 eV (−6.72 to −0.42); O 2p, 4.6 electrons at −4.22 eV (−6.59 to −1.64). Energies are from the valence-band top, and states are counted down to −12 eV. A shell may have gaps between its marks, and a little weight in a distant band can pull either one far out. The d shell of Np is wide enough to take in part of its neighbours' states, so its count can be too high. The U lowers the filled states of the shell that it acts on and raises the empty ones, so these figures depend on its size. In reality the 5f states of Np are much changed by spin–orbit coupling and by correlation, which are left out, so their figures are only a rough guide.", "A run for this analysis departs from the ground state's: the energy differs by over 25 meV per atom, a moment differs by 0.41 μB and the gap between the same k-points is 0.38 eV in place of 0.23. So one of the two isn't converged, or they are in different states. For that reason its figures, which follow, don't count as the crystal's values. States within 0.3 eV of the valence-band top: 45% Np 5f, 24% Ru 4d, 21% O 2p, 7% Rh 4d and 1% Np 6d. The highest filled state itself is 53% Np 5f, 33% O 2p and 12% Rh 4d. States within 0.3 eV of the conduction-band bottom: 45% Ru 4d, 24% O 2p, 22% Np 5f, 6% Rh 4d and 1% Np 6d. The lowest empty state itself is 34% Ru 4d, 30% O 2p, 21% Np 5f, 13% Rh 4d and 1% Np 6d. The analysis covers only Rh 4d, Np 6d, Np 5f, Ru 4d and O 2p, so any other shell, such as the s of Rh, Np and Ru, counts among the other orbitals, however large its part. The U lowers the filled states of the shell that it acts on and raises the empty ones, so these figures depend on its size. In reality the 5f states of Np are much changed by spin–orbit coupling and by correlation, which are left out, so their figures are only a rough guide.", "The remaining notes are on the crystal's structure and ground state.", "The electrons with a U may settle in several states, and this is the lowest that a search found in this cell.", "The crystal has moments on Ru, which has no U, and in our tests on such compounds so narrow a gap in r²SCAN+U was typically a seventh of HSE06's.", "The ground state leaves out spin–orbit coupling, which is strong on Ru, and can change or remove the moments, and with them the order and any gap."]}, "run_times": {"this_property": ["r²SCAN+U single point with density of states, 2 runs (18 atoms, 1,183-point k-mesh for the density of states, spin-polarised): 91 s (196 k-points) and 2.6 min (405 k-points) on 16 vCPUs (Intel Xeon)."]}}